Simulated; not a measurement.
{"formula": "Ba3In4O9", "space_group": "R32", "property": "pair of antisites", "of": {"defect": "Ba and In on each other's sites", "charge": 0}, "method": {"name": "r²SCAN supercell, relaxed in a fixed cell", "program": "dft", "known_error": "It wasn't checked against measurement; in our tests larger cells changed it by up to 0.52 eV, and may change it by more where the two atoms aren't neighbours or leave their sites."}, "notes": ["Only the neutral defect was calculated, though in a crystal with a gap a charged one may cost less.", "An element's sites are numbered in the order in which the structure lists them.", "The remaining notes are on the crystal's structure and ground state.", "The gap of an oxide of Zn, Cd, In or tetravalent Sn in r²SCAN is often half the real one."], "values": {"energy_to_exchange_two_nearby_atoms_eV": null}, "structure": {"cell": {"a": 5.91, "c": 24.476}, "sites": [["Ba", "3a", 0, 0, 0], ["Ba", "6c", 0, 0, 0.4196], ["In", "6c", 0, 0, 0.1593], ["In", "6c", 0, 0, 0.2822], ["O", "9d", 0.4595, 0, 0], ["O", "18f", 0.0129, 0.5396, 0.4434]], "relaxed_in": "r²SCAN", "starting_structure": "a calculated one, made by putting other elements into a structure from the Materials Project or the Crystallography Open Database and relaxing it with the learned potential PET-OMat"}, "ground_state": {"method": "r²SCAN", "program": "dft", "energy_above_hull_meV_per_atom": 18, "magnetic_order": "none"}, "notes_on_the_results": {"notes": ["Its energy isn't settled. Of the 11 atoms over 5.0 Å away, it moves 1 by more than the 0.5 Å that is allowed. The largest such move is O's 0.61 Å, so the supercell may be too small for it, or the crystal unstable. The crystal itself has a lower form, into which the defect lets it relax. With both atoms back on their own sites, the supercell of 64 atoms relaxes to 5 meV per atom under the crystal, or 0.34 eV in all. There O has moved furthest, by 0.49 Å, and to within 0.1 Å the space group is R3. In a supercell of 64 atoms that repeats every 10.6 Å, the calculation gave 1.96 eV for the exchange of Ba2–In1 (3.85 Å). The swap is set against the supercell relaxed without it, which lies 0.34 eV under the undistorted crystal. A lone swap's energy in this crystal may be very different, so nothing here counts as a value. A learned potential (PET-OMat) gave DFT its first guess."]}, "run_times": {"this_property": ["The learned potential PET-OMat, relaxations of a supercell with an antisite pair (64 atoms, 6 defect positions): 1.9 min on 16 vCPUs (AMD EPYC).", "r²SCAN relaxation in a fixed cell, 3 runs (64 atoms, 9 k-points): from 30 s (5 steps) to 35 s (6 steps) on 16 vCPUs (AMD EPYC), summing to 97 s.", "r²SCAN single point, 6 runs (64 atoms): from 31 s (9 k-points, spin-polarised) to 54 s (3×3×3 k-mesh) on 16 vCPUs (AMD EPYC), summing to 3.9 min.", "r²SCAN single point, 2 runs (16 atoms): 7 s (108 k-points) and 7 s (36 k-points) on 4 vCPUs.", "Together these used 2.0 vCPU-hours.", "Its runs, timed or not, include those on the perfect crystal."]}}